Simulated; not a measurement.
{"reaction": "Al(OEt)3 + HF → AlF(OEt)2 + EtOH", "what": "Exchange of OEt in triethoxoaluminium with HF, in the gas", "ligands": {"OEt": "ethoxo"}, "about": "Each species is calculated as one uncharged molecule in vacuum, in its lowest form found, whatever its form in a real solid, liquid or vapour. Molecules are chosen to fill series, and some have never been made.", "series": ["Exchange of OEt in M(OEt)3 with HF, in the gas", "Exchange of X in AlX3 with HF, in the gas", "Exchange of OEt in Al(OEt)3 with a co-reactant, in the gas"], "method": {"program": "The DFT code, in Gaussian basis sets, with all electrons and scalar relativity (X2C).", "structures": "Shapes, conformers and spins were searched with the learned potential OrbMol-v2. The lowest few of each spin were then relaxed in PBE0-D3(BJ), which also gave the harmonic vibrations. That used x2c-TZVPPall on C and H, and the energies' basis on other atoms.", "energies": "Single points on those structures, each with a search for lower electronic states, in x2c-TZVPPall (quadruple zeta from K on) with added diffuse functions, and with no counterpoise correction. Open shells are unrestricted, and so is a singlet where that lowers it. Each species has the spin that is lowest in ωB97M-V, which is the main method. ωB97M(2) is a double hybrid.", "CCSD(T)": "On restricted Hartree–Fock orbitals, in x2c-TZVPPall, plus MP2's change on going to x2c-QZVPPall with added diffuse functions. Hf to Hg instead have cc-pwCVTZ-PP and cc-pwCVQZ-PP, with core potentials. The valence is correlated, with any shells just under it, and the rest is frozen. It isn't extrapolated to a complete basis.", "thermal_terms": "An ideal gas at 1 bar, of rigid rotors with PBE0-D3(BJ)'s unscaled harmonic vibrations. The entropy of modes under about 100 cm⁻¹ is damped by Grimme's formula. Only one conformer counts, so entropies and free energies of floppy molecules are rough. All the methods share these terms, and the spin–orbit shift.", "charges_and_bond_orders": "Intrinsic charges and spin populations come from the DFT code's own form of intrinsic atomic orbitals, and bond orders are Wiberg–Mayer indices in similar orbitals.", "spin_orbit_coupling": "Only degenerate radicals' first-order lowering is counted, from their PBE0 orbitals, or for a free atom from the DFT code's built-in PBE atom."}, "check_against_measurements": "This reaction counts as unchecked, as the check had too few cases like it. On 30 measured exchange enthalpies (nearly all the mean, per ligand, of replacing all of a centre's halides, methyls or hydrides with HF or water), ωB97M-V is off by a mean of 5 kJ/mol (11%), and passes the marks that were set beforehand.", "check_of_the_search": "Of 139 random reactions that were searched again, with 2.5 times the effort and other random starts, 0 of 263 species and 2 of 32 saddles came out over 4 kJ/mol lower. The largest fall in a barrier was 41 kJ/mol (13%). The reaction enthalpies moved by a mean of 0.1 kJ/mol (0.04%). That leaves out 1 whose repeat hadn't ended.", "products_less_reactants": {"enthalpy_at_298_K_kJ_per_mol": {"ωB97M-V": -45.0, "PBE0-D3(BJ)": -43.8, "r²SCAN-D4": -47.1, "ωB97M(2)": -45.5, "CCSD(T)": -45.6}, "agreement": "The 5 values agree on its sign. They span 3 kJ/mol, or 7% of ωB97M-V's.", "its_parts_kJ_per_mol": {"ωB97M-V electronic energy": -47.9, "spin–orbit shift": 0.0, "PBE0-D3(BJ) zero-point energy": 6.7, "heating to 298 K": -3.8}, "PBE0-D3(BJ)_entropy_at_298_K_J_per_mol_K": 39, "ωB97M-V_Gibbs_energy_at_1_bar_kJ_per_mol": {"298 K": -57, "500 K": -67, "700 K": -77}, "D3(BJ)_dispersion's_part_of_PBE0's_value_kJ_per_mol": 7.2}, "barrier": {"path": "One step, in the reactant's spin, in which one molecule of the co-reactant binds to the centre, and passes a hydrogen to the leaving ligand's donor atom. No other mechanism was searched, and one may be faster. Any complex of the two reactants isn't calculated here. Where a Lewis acid meets a base such as NH3 or H2O, the barrier from their complex can be higher by 100 kJ/mol or more.", "no_result": "In 32 tries the learned potential OrbMol-v2 found no saddle point that joins these reactants and products. That doesn't show that there is none."}, "species": [{"species": "Al(OEt)3", "name": "triethoxoaluminium", "formula": "C6H15AlO3", "spin": "singlet", "starts_relaxed": {"by the learned potential": 48, "by DFT, until clearly higher": 3}, "in_PBE0-D3(BJ)": {"bonds_to_the_centre": [{"ligand": "OEt", "count": 3, "distances_Å": {"Al–O": 1.681}, "bond_order": 0.79, "relaxed_force_constant_N_per_m": 406, "ligand's_intrinsic_charge_e": -0.49}], "angles_degrees": {"O–Al–O": [120]}, "centre's_charge_e": {"intrinsic": 1.46, "Bader": 2.52}, "dipole_moment_D": 0.33, "highest_filled_level_eV": -7.86, "orbital_gap_eV": 7.45, "zero_point_energy_kJ_per_mol": 557.6, "entropy_at_298_K_J_per_mol_K": 498, "strongest_harmonic_infrared_bands_[cm⁻¹,km/mol]": [[775, 151], [1177, 171], [1206, 842], [3014, 214], [3122, 184]], "atoms_Å": "Al 0.000 0.000 0.000; C 3.051 0.035 -1.474; C 2.392 1.256 -0.869; O 0.999 1.114 -0.765; H 2.645 -0.167 -2.467; H 4.129 0.186 -1.570; H 2.886 -0.842 -0.844; H 2.826 1.460 0.117; H 2.590 2.134 -1.493; C -2.267 0.768 -2.423; C -2.496 0.953 -0.939; O -1.670 0.118 -0.168; H -1.240 1.032 -2.688; H -2.941 1.404 -3.002; H -2.446 -0.270 -2.711; H -2.333 2.003 -0.668; H -3.535 0.716 -0.689; C -0.558 -3.284 0.720; C 0.101 -2.293 1.655; O 0.665 -1.209 0.963; H -0.961 -4.133 1.278; H 0.164 -3.663 -0.006; H -1.382 -2.811 0.181; H -0.630 -1.936 2.390; H 0.904 -2.784 2.214"}}, {"species": "HF", "name": "hydrogen fluoride", "formula": "HF", "smiles": "F", "spin": "singlet"}, {"species": "AlF(OEt)2", "name": "diethoxofluoroaluminium", "formula": "C4H10AlFO2", "spin": "singlet", "starts_relaxed": {"by the learned potential": 32, "by DFT, until clearly higher": 3}, "in_PBE0-D3(BJ)": {"bonds_to_the_centre": [{"ligand": "F", "count": 1, "distances_Å": {"Al–F": 1.644}, "bond_order": 0.65, "relaxed_force_constant_N_per_m": 466, "ligand's_intrinsic_charge_e": -0.61}, {"ligand": "OEt", "count": 2, "distances_Å": {"Al–O": 1.67}, "bond_order": 0.81, "relaxed_force_constant_N_per_m": 421, "ligand's_intrinsic_charge_e": -0.48}], "angles_degrees": {"F–Al–O": [118, 120], "O–Al–O": [122]}, "centre's_charge_e": {"intrinsic": 1.57, "Bader": 2.53}, "dipole_moment_D": 2.08, "highest_filled_level_eV": -8.15, "orbital_gap_eV": 7.41, "zero_point_energy_kJ_per_mol": 378.6, "entropy_at_298_K_J_per_mol_K": 441, "strongest_harmonic_infrared_bands_[cm⁻¹,km/mol]": [[872, 101], [1175, 122], [1204, 343], [1217, 240], [3017, 120]], "atoms_Å": "Al 0.000 0.000 0.000; F -1.182 0.901 -0.702; C 1.369 -3.059 0.428; C 1.768 -2.113 -0.683; O 0.786 -1.139 -0.934; H 0.434 -3.566 0.182; H 2.138 -3.819 0.580; H 1.237 -2.517 1.367; H 1.923 -2.670 -1.612; H 2.719 -1.629 -0.436; C -0.742 0.329 3.726; C -0.099 1.115 2.606; O 0.392 0.254 1.608; H -1.603 -0.234 3.360; H -0.029 -0.376 4.156; H -1.085 1.000 4.516; H -0.820 1.828 2.188; H 0.741 1.699 2.997"}}, {"species": "EtOH", "name": "ethanol", "formula": "C2H6O", "smiles": "CCO", "spin": "singlet"}], "run_times": ["search over shapes, conformers and spins, with the learned potential OrbMol-v2, 4 runs (2 to 25 atoms): 10 to 149 s each on 4 vCPUs (AMD EPYC, Intel Xeon).", "PBE0-D3(BJ) relaxations and vibrations, in the DFT code, 2 runs (18 to 25 atoms): 200 to 287 s each on 8 vCPUs (AMD EPYC).", "single points in four functionals, with PBE0's charges and bond orders, in the DFT code, 2 runs (18 to 25 atoms): 63 to 148 s each on 8 vCPUs (AMD EPYC).", "PBE0-D3(BJ) relaxations and vibrations, in the DFT code, 2 runs (2 to 9 atoms): 4 to 13 s each on 4 vCPUs (AMD EPYC).", "single points in four functionals, with PBE0's charges and bond orders, in the DFT code, 2 runs (2 to 9 atoms): 9 to 28 s each on 4 vCPUs (AMD EPYC).", "CCSD(T) in a triple-zeta basis, and MP2 in a quadruple-zeta one, in the DFT code (25 atoms): 25 s on one H200.", "CCSD(T) in a triple-zeta basis, and MP2 in a quadruple-zeta one, in the DFT code (2 atoms): 3 s on 4 vCPUs (AMD EPYC).", "CCSD(T) in a triple-zeta basis, and MP2 in a quadruple-zeta one, in the DFT code (18 atoms): 247 s on 16 vCPUs (AMD EPYC).", "CCSD(T) in a triple-zeta basis, and MP2 in a quadruple-zeta one, in the DFT code (9 atoms): 7 s on 8 vCPUs (AMD EPYC).", "search for the saddle point, with the learned potential OrbMol-v2 (27 atoms): 1,127 s on 4 vCPUs (AMD EPYC)."]}